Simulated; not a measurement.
{"title": "Os dissolved in Ta", "series": ["Guests in Ta, on the host's site", "Os in elemental metals, on the host's site"], "method": "Plane-wave PAW DFT in our DFT code, in a neutral periodic cell of the ideal crystal, of fixed size, at 0 K, with no zero-point energy or spin–orbit coupling. The learned potential PET-OMat-S 1.0 proposed starting structures, and gives none of the values. r²SCAN relaxed them with quicker settings: a 2×2×2 k-mesh, a smearing of 0.2 eV, coarser grids, larger cores for a host's late metals, and plane waves that fade out around 390 eV. r²SCAN's energies are single points at those structures, on a 5×5×5 mesh (interpolated from a coarser one) with that cutoff at 570 eV and a search for lower electronic and magnetic states, and are extrapolated from a smearing of 0.1 eV to none. PBEsol, RPBE and optB86b-vdW gave single points on the coarse mesh, with spin only where r²SCAN has moments and with those structures stretched to each one's own lattice, and take r²SCAN's correction for the mesh. Tantalum has 13 valence electrons.", "definitions": "A solution energy is that of putting one guest atom in the crystal, and is positive where that costs energy. The guest comes from hexagonal close-packed Os. A removed host atom joins the host. A relaxation volume is by how much the defect would swell a free crystal, from the cell's pressure. The strain energy is roughly what that swelling would take off the solution energy, and hasn't been taken off. A route's highest saddle includes the making of any vacancy, and so is its activation energy in equilibrium, along its easiest direction. Routes and sites that aren't listed aren't compared, and may be lower.", "known_errors": "These solution energies haven't been checked against measurements. In metals, solutes' activation energies by vacancies were on average 6% off the measured ones, and their differences 74%. That misses our mark for the differences. In tests, a final mesh 1.6 times as dense moved 9 solution energies by 0.03 eV on average (0.9% of their size, and 0.06 eV at most). Cells of twice the size moved 15 solution energies by 0.05 eV on average (1.4% of their size, and 0.19 eV at most). VASP in our DFT code's place moved 9 solution energies by 0.01 eV on average (0.3% of their size, and 0.03 eV at most).", "host": {"name": "Ta", "structure": "body-centred cubic", "space_group": "Im-3m (229)", "r²SCAN lattice constants, Å": [3.305, 3.305, 3.305], "r²SCAN bulk modulus, GPa": 201, "supercell": "108 sites, at least 14.02 Å from their images"}, "sites": {"on the Ta site": {"solution energy, eV": {"r²SCAN": -1.46, "PBEsol": -1.19, "RPBE": -1.24, "optB86b-vdW": -1.21}, "agreement": "r²SCAN, PBEsol, RPBE and optB86b-vdW put it from -1.46 to -1.19 eV, a spread of 18% of r²SCAN's value.", "in r²SCAN": {"guest's nearest atoms' distances, Å": {"Ta": [2.8, 2.8, 2.8, 2.8, 2.8, 2.8, 2.8, 2.8, 3.33, 3.33, 3.33, 3.33, 3.33, 3.33]}, "guest's Bader charge, e": -1.89, "guest's Bader volume, Å³": 22.8, "guest's moment, μB": 0.0, "relaxation volume, Å³": -5.5, "those distances in the perfect crystal, Å": {"Ta": [2.86, 2.86, 2.86, 2.86, 2.86, 2.86, 2.86, 2.86, 3.31, 3.31, 3.31, 3.31, 3.31, 3.31]}, "guest's distance from the site, Å": 0.0, "largest move of a host atom, Å": 0.06, "strain energy of the fixed cell, eV": 0.01, "atoms around the guest (x y z from it, Å)": "Ta 1.62 -1.62 -1.62; Ta -1.62 -1.62 1.62; Ta -1.62 -1.62 -1.62; Ta 1.62 1.62 1.62; Ta 1.62 1.62 -1.62; Ta -1.62 1.62 -1.62; Ta 1.62 -1.62 1.62; Ta -1.62 1.62 1.62; Ta 0.00 -3.33 0.00; Ta 0.00 0.00 3.33; Ta -3.33 0.00 0.00; Ta 3.33 0.00 0.00; Ta 0.00 3.33 0.00; Ta 0.00 0.00 -3.33"}}}, "compared": {"each route's highest saddle over the guest on its lowest site, eV": {"by vacancies": {"r²SCAN": 5.2, "PBEsol": 5.2, "RPBE": 4.75, "optB86b-vdW": 5.04}}}, "run_times": ["r²SCAN relaxation of the perfect supercell, in our DFT code (108 atoms): 93 s on 16 vCPUs (AMD EPYC).", "r²SCAN single points at the full cutoff, on the fine mesh with a search for lower electronic states, and on the coarse mesh, in our DFT code, 2 runs (108 atoms): 48 to 50 s each on one H100.", "single points in PBEsol, RPBE, optB86b-vdW, in our DFT code, 2 runs (108 atoms): 12 to 14 s each on one H100.", "relaxations of a reference crystal or molecule in each functional, in our DFT code, 4 runs (1 to 2 atoms): 12 to 24 s each on 8 vCPUs (AMD EPYC).", "a search for single sites' forms with the learned potential PET-OMat-S 1.0, which only proposes structures (108 atoms): 56 s on 4 vCPUs (AMD EPYC).", "r²SCAN relaxations of one site, in our DFT code (108 atoms): 313 s on 8 vCPUs (Intel Xeon 6975P-C)."]}